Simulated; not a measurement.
{"formula": "ZnIn2", "space_group": "Fm-3m", "property": "optical response and colour of a metal", "method": {"name": "r²SCAN", "program": "dft", "known_error": "In our tests on 21 metals, its reflectance near 633 nm missed the measured one by 4 percentage points in the median, but by 19 to 28 in copper, TiN and AuAl₂, and in an earlier test by 38 in VN."}, "notes": ["The spectrum is that of independent particles, without local fields or spin–orbit coupling. The free electrons' damping isn't calculated, but taken as 0.1 eV. The transitions between bands are smeared by 0.1 eV, and their lifetimes, which would smooth peaks and dips, are left out.", "A reflectance is a flat surface's at normal incidence, and the colour is that of its mirror reflection in daylight. They and ε are means over polarisations. The film is free-standing and has that mean ε, and the sunlight is AM1.5G. The sphere is far smaller than the wavelength, and a value for a range is a mean over photon energy. The dip is the lowest clear local minimum from 390 to 750 nm, and its place is only rough.", "The lowest plasmon is taken as the first energy at which ε₁ rises through zero with an ε₂ under 2, or under 5 if that zero is sharp. The strongest peak of energy loss can lie far higher. Over 8 eV ε₁ often grazes zero, so the plasmon can be many eV wide, and another zero could have counted. Its energy hasn't been tested against measurement."], "caution": "The crystal's structure or ground state is in some doubt; see the notes after the results.", "structure": {"cell": {"a": 6.542}, "sites": [["Zn", "4a", 0, 0, 0], ["In", "8c", 0.25, 0.25, 0.25]], "relaxed_in": "r²SCAN", "starting_structure": "a calculated one from the Alexandria database"}, "values": {"unscreened_plasma_energy_of_free_electrons_eV": 8.59, "lowest_plasmon_eV": 11.2, "interband_onset_eV": null, "reflectance_percent": {"450 nm": 76, "550 nm": 86, "633 nm": 86, "650 nm": 87}, "permittivity_at_633_nm": {"ε1": -35, "ε2": 18}, "dip_in_reflectance": {"wavelength_nm": 410, "reflectance_percent": 73}, "interband_ε2": {"0.5 eV": 20, "0.75 eV": 16, "1 eV": 23, "1.25 eV": 62, "1.5 eV": 71, "2 eV": 17, "3 eV": 11, "5 eV": 1.8}, "plasmonic_quality_−ε1/ε2_at_633_nm": 1.9, "colour_CIELAB": {"L*": 94, "a*": -2, "b*": 6, "C*": 7}, "sunlight_absorbed_by_an_opaque_piece_percent": 18, "daylight_through_a_10_nm_film_percent": 18, "absorption_of_a_small_sphere_in_water_um2_per_um3": {"400 to 700 nm": 8.4, "700 to 1350 nm": 1.9}, "mean_interband_ε2_from_800_to_2500_nm": 40}, "ground_state": {"method": "r²SCAN", "program": "dft", "energy_above_hull_meV_per_atom": 0, "magnetic_order": "none"}, "notes_on_the_results": {"notes": ["With the transitions between bands, the lowest plasmon lies at 11.20 eV, where the mean ε₁ rises through zero and ε₂, with the free electrons' part, is 0.28.", "Up to 8 eV, the mean ε₂ of the transitions between bands has local peaks of 84 at 1.4 eV and 11 at 3.0 eV. It is already over 1 at 0.3 eV, the lowest energy that is looked at, so no onset is given. A clear window, in which it stays under 1 just above the plasmon, is looked for only where the plasmon lies under 5 eV.", "Between 0.5 and 5 eV, a small sphere of it in water absorbs with its most prominent peak at 3.00 eV, where its cross-section for each volume is 17 μm² per μm³ and ε is −13 + 11i. By 5 eV that cross-section has risen further, to 104. The sphere's plasmon needs ε₁ near −3.5 and a small ε₂.", "The remaining notes are on the crystal's structure and ground state.", "Learned potentials relaxed some other structures of this formula and put them higher, and DFT didn't calculate them, so one may still be lower."]}, "run_times": {"this_property": ["r²SCAN single point with independent-particle optics (3 atoms, 1,024 k-points, 41 bands, k·p interpolation between the k-points): 18 s on 4 vCPUs (Intel Xeon)."]}}